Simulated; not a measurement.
{"fragment": "SiH4", "formula": "SiH4", "covered_by": "Cl*, 12 in the cell, or 8.9 a nm²", "face": "Mo₃Si(110)", "about": "Part of a network of reactions for the thermal atomic layer deposition of Mo3Si on itself. The slab was cut from the crystal at rev-vdW-DF2's lattice (a = 4.891 Å), and is 6.7 Å thick, with its lowest 44% of atoms held and Si outermost. In rev-vdW-DF2 it had the lowest surface energy of 15 endings of 5 low-index faces that aren't polar, each in its smallest cell, at chemical potentials midway between those of the film's equilibria with its two neighbouring solids. In rev-vdW-DF2's tests of this slab with Cl, CO and an adatom, a finer k-mesh than the energies' moved an energy of adsorption by up to 0.008 eV (0.5%), a wider cell (where the site was the same) by 0.005 eV (0.3%), and more held layers by 0.05 eV (3.1%), where the percentages are of those energies' mean size.", "method": "Plane-wave PAW DFT in our DFT code. rev-vdW-DF2 made the structures and vibrations, from starts that learned potentials proposed, and r²SCAN+rVV10, optB88-vdW and RPBE are single points on those structures. optB88-vdW is close kin to rev-vdW-DF2, so their agreement shows little. RPBE has no dispersion, so it binds large fragments too weakly, to the slab and to each other. A star marks what is adsorbed. Energies are electronic, with no zero-point energy unless they say so. PET-MAD ran with D3 dispersion. The slab is Mo48Si24, with its lowest 32 atoms held, in a cell of 1.35 nm² by 27.5 Å, with a dipole correction. Its k-mesh is 2×2 shifted for structures and 3×3 shifted for energies, which are extrapolated from a Gaussian smearing of 0.2 eV. Each energy had a search for lower electronic states. rev-vdW-DF2's also tested for a magnet, and the other methods have spin only where it found one. In a bond or a structure the slab's atoms are marked (s) and the layer's (l), and z is from the slab's highest atom under the layer alone. Atoms count as bonded within 1.22 times the sum of their covalent radii plus 0.1 Å, and hollows of different stacking aren't told apart. Wavenumbers are with the slab held still, so by the reduced mass the stretch of a bond to one of its atoms is too low, by up to about half where that atom is much the lighter. The layer is held still too, so the stretch of a heavy atom's bond to one of its light atoms can be several times too low. The layer's copies are spectators, and whatever the equation names is added to them. Every structure has that same count, which stay whole on the slab but are arranged anew, and its energy is taken against the layer alone, as its own search arranged it, which needn't be the lowest way. What is added can squeeze the spectators into the rest of a small cell, which can cost more than on a wide face at this coverage. Only a metal atom that is added, bare or in a complex, may bond to spectators, and not if one of its ligands is their like. Any other bond to one counts as another species, and so as another step. Whether such a layer would form, or last at a process's temperature, isn't tested here.", "the_layer_alone_in_rev-vdW-DF2": {"copies_by_their_bonds": {"Cl to 1 Mo": 4, "Cl to 1 Si": 4, "Cl to 1 Mo and 1 Si": 4}}, "known_errors": ["Against 9 binding energies of H, O and small molecules on Ru, Rh and Ir, derived from measurements, the mean absolute error was 0.33 eV (29% of the mean size) in rev-vdW-DF2, 0.49 (43%) in r²SCAN+rVV10, 0.33 (29%) in optB88-vdW and 0.29 (25%) in RPBE. In rev-vdW-DF2, all of them were too strong. RPBE's error is mostly that of NH₃ and two alkanes, which it binds too weakly or not at all. In rev-vdW-DF2, 7 differences between them of over 0.2 eV (0.61 on average) were 25% off, and 100% had the right sign. So rev-vdW-DF2 missed our pass mark (0.2 eV and 25%, with differences under 50% off and 85% right in sign). Trends between faces are barely tested. No measured case had a halogen, a precursor or a large ligand, or was on Mo or a compound.", "That check is of clean faces. Among spectators only two values were checked, water's binding among O on Ru and CO's barrier to burning among O on Rh (with 0.44 of a layer, against the measured 0.5), and the mean absolute error was 0.18 eV (20% of the mean size) in rev-vdW-DF2, 0.33 (37%) in r²SCAN+rVV10, 0.18 (21%) in optB88-vdW and 0.27 (30%) in RPBE. These are too few for a pass.", "A lower arrangement may exist. A fragment that is no step's reactant has seldom had such a start.", "Of 161 random states and tops on covered faces, a search twice as long from another seed found one lower by over 0.1 eV for 29 (18%), by 1.12 eV at most, and only a higher one for 25. It found one for 1 of the 2 that had none.", "In 14 random cases with no spin in the narrower cells, VASP's r²SCAN+rVV10 gave the saddles' heights over their two ends within 0.008 eV of this program's on average (1.0% of their mean size), and 0.04 eV at worst."], "search": "The learned potential PET-MAD relaxed 56 starts, and then 96 changes to the lowest. The starts brought the free molecule down onto the layer or into a hole in it, or took its poses from the clean face, so a lower form may lie behind a barrier. Some were set aside, as it bonded to a spectator (2 starts). Another learned potential relaxed the lowest again. DFT relaxed 5 of the proposed structures.", "reaction": "SiH4(g) → SiH4*", "its_energy_eV": {"covered": {"rev-vdW-DF2": -0.17, "r²SCAN+rVV10": -0.25, "optB88-vdW": -0.2, "RPBE": 0.04, "range": "0.29 eV, 176% of their mean size (0.08 eV without RPBE)", "signs": "differ, but only by RPBE's"}, "clean": {"rev-vdW-DF2": -1.39, "r²SCAN+rVV10": -1.52, "optB88-vdW": -1.25, "RPBE": -0.84}}, "rise_from_the_clean_face_eV": {"rev-vdW-DF2": 1.22, "r²SCAN+rVV10": 1.27, "optB88-vdW": 1.05, "RPBE": 0.88, "range": "0.39 eV, 35% of their mean size (0.22 eV without RPBE)", "signs": "agree"}, "in_rev-vdW-DF2": {"bonded": "it lies clear of the slab", "bonded_on_the_clean_face": "Si to 2 Mo and 2 Si; H to 1 Mo (×2)", "bonds_to_the_slab_Å": "none, and the nearest contact is 4.29 Å", "own_bonds_Å": {"Si1–H2": 1.49, "Si1–H3": 1.49, "Si1–H4": 1.49, "Si1–H5": 1.49}, "bader_charge_e": 0.01, "bader_charges_e": {"Si1": 2.62, "H2": -0.65, "H3": -0.65, "H4": -0.65, "H5": -0.66}, "work_function_eV": {"the_layer_alone": 5.84, "with_it": 5.79}, "wavenumbers_cm-1": "33 39 62 68 104 111 882 884 887 946 949 2168 2174 2177 2181", "to_the_nearest_spectators_Å": ["H2–Cl(l) 3.19", "Si1–Cl(l) 3.64", "H4–Cl(l) 3.73"], "structure_Å": "Si1 0.00 0.00 4.86; H2 -0.03 1.15 3.92; H3 1.28 -0.74 4.70; H4 -1.14 -0.91 4.55; H5 -0.12 0.50 6.26; Cl(l) 1.21 3.04 1.67; Cl(l) 0.33 -1.38 1.51; Cl(l) -2.79 -2.61 1.67"}, "notes": ["SiH4* is bound differently on the clean face (Si to 2 Mo and 2 Si; H to 1 Mo (×2)), so the two faces' values are of unlike states."], "run_times": ["a search for a fragment's layers with the learned potential PET-MAD (92 atoms): 3,029 s on 16 vCPUs (AMD EPYC).", "anneals by molecular dynamics, and relaxations with a learned potential, and not DFT (84 atoms): 100 s on one shared H100.", "relaxations with a learned potential, and not DFT, 2 runs (84 to 89 atoms): 2 s each on one shared H100.", "rev-vdW-DF2 relaxation of a slab in our DFT code, 10 runs (84 to 89 atoms): 54 to 440 s each on 16 vCPUs (AMD EPYC, Intel Xeon).", "rev-vdW-DF2 single point on a slab in our DFT code, with a search for lower electronic states, 6 runs (84 to 89 atoms): 25 to 433 s each on 16 vCPUs (AMD EPYC, Intel Xeon).", "a search for a fragment's poses with the learned potential PET-MAD (77 atoms): 244 s on 16 vCPUs (AMD EPYC).", "a search for a fragment's poses among spectators with the learned potential PET-MAD (89 atoms): 673 s on 16 vCPUs (AMD EPYC).", "r²SCAN+rVV10 single point on a slab in our DFT code, with a search for lower electronic states, 4 runs (84 to 89 atoms): 113 to 547 s each on 16 vCPUs (AMD EPYC, Intel Xeon).", "optB88-vdW single point on a slab in our DFT code, with a search for lower electronic states, 4 runs (84 to 89 atoms): 48 to 100 s each on 16 vCPUs (AMD EPYC, Intel Xeon).", "RPBE single point on a slab in our DFT code, with a search for lower electronic states, 4 runs (84 to 89 atoms): 40 to 76 s each on 16 vCPUs (AMD EPYC, Intel Xeon).", "rev-vdW-DF2 force constants of an adsorbate by finite differences in our DFT code (89 atoms): 507 s on 16 vCPUs (AMD EPYC).", "rev-vdW-DF2 relaxation with a molecule's height held in our DFT code, with the learned potential PET-MAD choosing the steps, 2 runs (89 atoms): 134 to 154 s each on 16 vCPUs (AMD EPYC)."]}